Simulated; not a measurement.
{"formula": "CdZnTe2", "space_group": "Cm", "property": "large polarons", "method": {"name": "r²SCAN+rVV10, by Fröhlich's model and Feynman's solution of it, from the band masses, the Born charges and the vibrations at Γ, with the response to a field in r²SCAN", "program": "dft", "known_error": "In our tests on six simple semiconductors and halides, the electrons' coupling lay within 20% of the value that follows from measurements in five (listed by Devreese, arXiv:cond-mat/0004497) and was half of it in CuCl (whose measured phonon we took from memory), and holes, edges of d or f bands and compounds of Pb, Bi or Po weren't tested."}, "notes": ["Spin–orbit coupling is left out. Where an edge is made of the levels of Te, other than s levels, it can change that carrier's mass severalfold, and the other values change with the mass.", "Masses are in electron masses, at the polar phonons' energy from each band edge, and α is the Fröhlich coupling. The model leaves out short-range forces, which can trap a carrier whatever its α.", "The remaining notes are on the crystal's structure and ground state.", "The gap in r²SCAN+rVV10 is typically 20 to 30% too narrow, by our tests.", "With spin–orbit coupling a gap in r²SCAN+rVV10 is usually too narrow, so it needn't be nearer the real one than the gap without."], "caution": "Some of these results are doubtful; see the notes after them.", "structure": {"cell": {"a": 14.74, "b": 4.433, "c": 7.747, "beta": 99.74}, "sites": [["Cd", "2a", 0, 0, 0], ["Cd", "2a", 0.2449, 0, 0.7371], ["Zn", "2a", 0.4938, 0, 0.4858], ["Zn", "2a", 0.7488, 0, 0.2468], ["Te", "2a", 0.1938, 0, 0.0712], ["Te", "2a", 0.4383, 0, 0.7911], ["Te", "2a", 0.6753, 0, 0.5347], ["Te", "2a", 0.9306, 0, 0.3174]], "relaxed_in": "r²SCAN+rVV10", "starting_structure": "a calculated one from the Alexandria database"}, "values": {"electron_frohlich_coupling": 0.271, "electron_polaron_binding_meV": 6.1, "electron_polaron_mass_m_e": 0.11, "hole_frohlich_coupling": 0.542, "hole_polaron_binding_meV": 12, "hole_polaron_mass_m_e": 0.4, "mean_longitudinal_polar_phonon_meV": 23}, "ground_state": {"method": "r²SCAN+rVV10", "program": "dft", "energy_above_hull_meV_per_atom": 8, "magnetic_order": "none"}, "notes_on_the_results": {"notes": ["ε∞ is 7.71 and ε₀ is 10.5, and 1/ε∞ − 1/ε₀, as a mean over directions, is 0.0346. The longitudinal polar modes that screen most lie between 19 and 24 meV.", "Electrons, at Γ: the conductivity mass is 0.10, and α uses ⟨√m⟩² = 0.10. Summed over the polar modes, α is 0.27, and with a mean phonon of 23 meV the length √(ħ/2mω) is 41.0 Å. The polaron is bound by 6.1 meV, and its mass is 0.11.", "Holes, at Γ: the conductivity mass is 0.35, and α uses ⟨√m⟩² = 0.41. Summed over the polar modes, α is 0.54, and with a mean phonon of 23 meV the length √(ħ/2mω) is 20.4 Å. The polaron is bound by 12.3 meV, and its mass is 0.40. With the band's anisotropy, the coupling adds to the polaron's mass, to first order, as α = 0.78 would in a round band. By direction and band, the masses run from about 0.081 to 2.5 or more, so one mass stands for them only roughly.", "Each band within 0.12 eV of an edge is calculated out to 0.4 Å⁻¹ from it, and interpolated smoothly between the calculated directions. The conductivity mass is from the carriers' mean squared speed in those bands, by Boltzmann's weights. Their kT is set to two fifths of the phonons' energy, so that a parabolic band's current would be carried at that energy.", "For the coupling and the range of masses, a band is taken as a parabola in each direction, which understates α and the polaron's mass where it flattens further out. Where it doesn't reach the phonons' energy, the parabola is fitted where it comes nearest to that, and is rough. In the coupling, a split-off band counts by its Boltzmann factor at 300 K, or is left out if it's over 0.04 eV away and flat in some direction. A polaron's mass is the conductivity mass times the factor that Feynman's whole solution gives for the ellipsoid that best fits its band.", "With so narrow a calculated gap, ε∞ and a light band's mass can be far off, and the polarons' values with them."]}, "run_times": {"this_property": ["r²SCAN+rVV10 finite-difference Γ-point phonons with their ground state (8 atoms, 96 k-points): 2.3 min on 16 vCPUs (AMD EPYC).", "r²SCAN DFPT permittivity and Born charges with their ground state (8 atoms, 96 k-points, 432-point k-mesh for the density and further k-points of its own for the field's response): 2.3 min on 16 vCPUs (AMD EPYC).", "r²SCAN+rVV10 single point with band energies (8 atoms, 36 k-points, bands at 105 k-points): 12 s on 16 vCPUs (AMD EPYC).", "Together these used 77 vCPU-minutes."]}}